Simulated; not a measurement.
{"formula": "Mg6Rh5Au", "space_group": "Cmmm", "property": "optical response and colour of a metal", "method": {"name": "r²SCAN", "program": "dft", "known_error": "In our tests on 21 metals, its reflectance near 633 nm missed the measured one by 4 percentage points in the median, but by 19 to 28 in copper, TiN and AuAl₂, and in an earlier test by 38 in VN."}, "notes": ["The spectrum is that of independent particles, without local fields or spin–orbit coupling. The free electrons' damping isn't calculated, but taken as 0.1 eV. The transitions between bands are smeared by 0.1 eV, and their lifetimes, which would smooth peaks and dips, are left out.", "A reflectance is a flat surface's at normal incidence, and the colour is that of its mirror reflection in daylight. They and ε are means over polarisations. The film is free-standing and has that mean ε, and the sunlight is AM1.5G. The sphere is far smaller than the wavelength, and a value for a range is a mean over photon energy.", "The lowest plasmon is taken as the first energy at which ε₁ rises through zero with an ε₂ under 2, or under 5 if that zero is sharp. The strongest peak of energy loss can lie far higher. Over 8 eV ε₁ often grazes zero, so the plasmon can be many eV wide, and another zero could have counted. Its energy hasn't been tested against measurement."], "values": {"unscreened_plasma_energy_of_free_electrons_eV": 5.37, "least_unscreened_plasma_energy_over_polarisations_eV": 4.97, "polarisation_of_plasmon_and_onset": "along a", "lowest_plasmon_eV": 15.03, "interband_onset_eV": null, "reflectance_percent": {"450 nm": 54, "550 nm": 61, "633 nm": 64, "650 nm": 64}, "permittivity_at_633_nm": {"ε1": -9.4, "ε2": 16}, "interband_ε2": {"0.5 eV": 59, "0.75 eV": 31, "1 eV": 23, "1.25 eV": 20, "1.5 eV": 19, "2 eV": 15, "3 eV": 7.9, "5 eV": 5.3}, "plasmonic_quality_−ε1/ε2_at_633_nm": 0.58, "colour_CIELAB": {"L*": 82, "a*": 0, "b*": 6, "C*": 6}, "sunlight_absorbed_by_an_opaque_piece_percent": 34, "daylight_through_a_10_nm_film_percent": 31, "width_of_hyperbolic_range_eV": 0.0, "absorption_of_a_small_sphere_in_water_um2_per_um3": {"400 to 700 nm": 24, "700 to 1350 nm": 5.5}, "mean_interband_ε2_from_800_to_2500_nm": 27}, "structure": {"cell": {"a": 4.392, "b": 13.17, "c": 6.249}, "sites": [["Mg", "4k", 0, 0, 0.2403], ["Mg", "8n", 0, 0.3297, 0.2457], ["Rh", "2b", 0.5, 0, 0], ["Rh", "4i", 0, 0.1656, 0], ["Rh", "4j", 0, 0.1646, 0.5], ["Au", "2c", 0.5, 0, 0.5]], "relaxed_in": "r²SCAN", "starting_structure": "a calculated one from the Alexandria database"}, "ground_state": {"method": "r²SCAN", "program": "dft", "energy_above_hull_meV_per_atom": 0, "magnetic_order": "none"}, "notes_on_the_results": {"notes": ["The free electrons' plasma energy is 5.37 eV (5.8 along a, 5.4 along b and 5.0 along c). The plasmon is given for light polarised along a, where the crystal conducts best. That polarisation's ε₁ first rises through zero at 4.18 eV, but with an ε₂ of 6.2 that is too damped to count as a plasmon. The lowest zero that is sharp, or has little loss, is the plasmon at 15.03 eV.", "Up to 8 eV, the mean ε₂ of the transitions between bands has a local peak of 7.5 at 4.5 eV. For light polarised along a, the ε₂ of the transitions between bands is already over 1 at 0.3 eV, the lowest energy that is looked at, so no onset is given. A clear window, in which it stays under 1 just above the plasmon, is looked for only where the plasmon lies under 5 eV.", "The absorption of a small sphere of it in water has no strong, clear peak between 0.5 and 5 eV, but rises to 95 μm² per μm³ by 5 eV. The sphere's plasmon needs ε₁ near −3.5 and a small ε₂.", "From 4.18 eV to 4.39 eV, ε₁ is negative for one polarisation and positive for another, and that is the widest of several such stretches. But to count as hyperbolic it has to be larger in size than ε₂ in both, and no such range is 0.05 eV wide. Within that stretch it comes nearest at 4.32 eV, where ε is 0.22 + 7.0i along a, 0.37 + 6.9i along b and −0.94 + 6.2i along c."]}, "run_times": {"this_property": ["r²SCAN single point with independent-particle optics (12 atoms, 320 k-points, 80-point k-mesh for the optics, 165 bands, k·p interpolation between the k-points): 2.0 min on 4 vCPUs (AMD EPYC)."]}}